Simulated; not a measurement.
{"series": "Permittivity and gap: anatase TiO₂ with 1 Bi for Ti in 16 formula units, made neutral, in the lowest arrangement found, stress-free", "what_changes": "what makes it neutral", "about": "These values are gathered from the members' own records, and the series may have further members that aren't given here. A pair of members is compared in the methods that have both. The methods disagree on it if two put it in opposite orders, each by more than any stated margin, and it's otherwise too close to tell if one is within that margin. Signs are counted likewise. A percentage is null where the mean size is within the margin. Agreement between methods doesn't show that they're right.", "quantities": [{"quantity": "1000 over the mean static permittivity", "methods_and_checks": ["DFT in VASP at 0 K, in small ordered cells, from structures that the learned potential PET-MAD proposed. Each functional has its own relaxations. A ferroelectric cell's permittivity is that of one frozen domain. So a dopant or strain that makes it more polar can lower it here, and yet raise it at room temperature, by bringing the Curie point nearer. No such permittivity has a check against measurements. Of the checks against measurements that bear on such cells, r²SCAN+rVV10 passed 1 and missed 3, as the members' records say. It missed the check of changes with doping and alloying. A doped cell is one arrangement in one shape of cell, either of which can decide the sign of a change."], "members": [{"member": "1 F for O", "note": "By formal charges, its ions' shifts give a polarisation in µC/cm² of 2.9 in r²SCAN+rVV10, 2 in PBEsol and 3.3 in the LDA. The anatase cell ends in another form in PBEsol than in the LDA, so their values are for different structures, in which some distances differ by about 0.5 Å or more, even at one volume. Its own record lists a doubt.", "r²SCAN+rVV10": 21.1, "PBEsol": 20.9, "LDA": 18.5}, {"member": "1 Ta for Ti", "note": "By formal charges, its ions' shifts give a polarisation in µC/cm² of 4.4 in r²SCAN+rVV10, 4.4 in PBEsol and 4.5 in the LDA. Its own record lists a doubt.", "r²SCAN+rVV10": 23.4, "PBEsol": 22.1, "LDA": 20.4}, {"member": "1 interstitial H", "note": "By formal charges, its ions' shifts give a polarisation in µC/cm² of 3.1 in r²SCAN+rVV10, 3.5 in PBEsol and 4.4 in the LDA.", "r²SCAN+rVV10": 23.1, "PBEsol": 21.3, "LDA": 25.0}], "agreement": {"margin": 0.4, "all methods": {"on_each_member's_sign": {"agree": 3, "disagree": 0}, "on_each_pair's_order": {"agree": 1, "disagree": 1, "too_close_to_tell": 1}}, "PBEsol against r²SCAN+rVV10": {"on_each_member's_sign": {"agree": 3, "disagree": 0}, "on_each_pair's_order": {"agree": 1, "disagree": 0, "too_close_to_tell": 2}, "mean_difference": -1.1, "mean_absolute_difference_as_percent_of_the_mean_size": 4.9, "mean_absolute_difference_in_changes_between_members_as_percent_of_their_mean_size": 69.6}, "LDA against r²SCAN+rVV10": {"on_each_member's_sign": {"agree": 3, "disagree": 0}, "on_each_pair's_order": {"agree": 2, "disagree": 0, "too_close_to_tell": 1}, "mean_difference": -1.23, "mean_absolute_difference_as_percent_of_the_mean_size": 11.1, "mean_absolute_difference_in_changes_between_members_as_percent_of_their_mean_size": 213.0}}}, {"quantity": "the permittivity between fields of ±1 MV/cm along the most polarisable axis", "methods_and_checks": ["DFT in VASP at 0 K, in small ordered cells, from structures that the learned potential PET-MAD proposed. Each functional has its own relaxations. Of the checks against measurements that bear on such cells, r²SCAN+rVV10 passed none and missed 1, as the members' records say. A doped cell is one arrangement in one shape of cell, either of which can decide the sign of a change."], "members": [{"member": "1 F for O", "note": "The field switches it in r²SCAN+rVV10. The anatase cell ends in another form in PBEsol than in the LDA, so their values are for different structures, in which some distances differ by about 0.5 Å or more, even at one volume. Its own record lists a doubt.", "r²SCAN+rVV10": 92.8, "PBEsol": 59.8, "LDA": 77.1}, {"member": "1 Ta for Ti", "note": "The field switches it in r²SCAN+rVV10. Its own record lists a doubt.", "r²SCAN+rVV10": 82.1, "PBEsol": 63.1, "LDA": 70.5}, {"member": "1 interstitial H", "r²SCAN+rVV10": 54.4, "PBEsol": 59.5, "LDA": 48.2}], "agreement": {"margin": 1.9, "all methods": {"on_each_member's_sign": {"agree": 3, "disagree": 0}, "on_each_pair's_order": {"agree": 1, "disagree": 1, "too_close_to_tell": 1}}, "PBEsol against r²SCAN+rVV10": {"on_each_member's_sign": {"agree": 3, "disagree": 0}, "on_each_pair's_order": {"agree": 1, "disagree": 1, "too_close_to_tell": 1}, "mean_difference": -15.6, "mean_absolute_difference_as_percent_of_the_mean_size": 24.9, "mean_absolute_difference_in_changes_between_members_as_percent_of_their_mean_size": 99.2}, "LDA against r²SCAN+rVV10": {"on_each_member's_sign": {"agree": 3, "disagree": 0}, "on_each_pair's_order": {"agree": 3, "disagree": 0}, "mean_difference": -11.2, "mean_absolute_difference_as_percent_of_the_mean_size": 14.6, "mean_absolute_difference_in_changes_between_members_as_percent_of_their_mean_size": 24.7}}}, {"quantity": "the gap, in eV", "methods_and_checks": ["DFT in VASP at 0 K, in small ordered cells, from structures that the learned potential PET-MAD proposed. Each functional has its own relaxations, but for the hybrids and any G₀W₀, which are on the r²SCAN+rVV10 structures. Of the checks against measurements that bear on such cells, HSE06 passed 1 and missed none, as the members' records say. A doped cell is one arrangement in one shape of cell, either of which can decide the sign of a change."], "members": [{"member": "1 F for O", "note": "The anatase cell ends in another form in PBEsol than in the LDA, so their values are for different structures, in which some distances differ by about 0.5 Å or more, even at one volume. Its own record lists a doubt.", "r²SCAN+rVV10": 1.71, "PBEsol": 1.42, "LDA": 1.39, "HSE06": 2.61, "dielectric-dependent hybrid": 2.61}, {"member": "1 Ta for Ti", "note": "Its own record lists a doubt.", "r²SCAN+rVV10": 1.46, "PBEsol": 1.23, "LDA": 1.1, "HSE06": 2.33, "dielectric-dependent hybrid": 2.35}, {"member": "1 interstitial H", "r²SCAN+rVV10": 1.59, "PBEsol": 1.34, "LDA": 1.26, "HSE06": 2.49, "dielectric-dependent hybrid": 2.49}], "agreement": {"margin": 0.02, "all methods": {"on_each_member's_sign": {"agree": 3, "disagree": 0}, "on_each_pair's_order": {"agree": 3, "disagree": 0}}, "PBEsol against r²SCAN+rVV10": {"on_each_member's_sign": {"agree": 3, "disagree": 0}, "on_each_pair's_order": {"agree": 3, "disagree": 0}, "mean_difference": -0.257, "mean_absolute_difference_as_percent_of_the_mean_size": 16.2, "mean_absolute_difference_in_changes_between_members_as_percent_of_their_mean_size": 24.0}, "LDA against r²SCAN+rVV10": {"on_each_member's_sign": {"agree": 3, "disagree": 0}, "on_each_pair's_order": {"agree": 3, "disagree": 0}, "mean_difference": -0.337, "mean_absolute_difference_as_percent_of_the_mean_size": 21.2, "mean_absolute_difference_in_changes_between_members_as_percent_of_their_mean_size": 16.0}, "HSE06 against r²SCAN+rVV10": {"on_each_member's_sign": {"agree": 3, "disagree": 0}, "on_each_pair's_order": {"agree": 3, "disagree": 0}, "mean_difference": 0.89, "mean_absolute_difference_as_percent_of_the_mean_size": 56.1, "mean_absolute_difference_in_changes_between_members_as_percent_of_their_mean_size": 12.0}, "dielectric-dependent hybrid against r²SCAN+rVV10": {"on_each_member's_sign": {"agree": 3, "disagree": 0}, "on_each_pair's_order": {"agree": 3, "disagree": 0}, "mean_difference": 0.897, "mean_absolute_difference_as_percent_of_the_mean_size": 56.5, "mean_absolute_difference_in_changes_between_members_as_percent_of_their_mean_size": 4.0}}}]}